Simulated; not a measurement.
{"formula": "K2RhNp3O12", "space_group": "P1", "property": "magnetic ground state among collinear orders", "method": {"name": "r²SCAN+U (U = 1 eV on Np)", "program": "dft", "known_error": "Our tests don't give its error for the magnetic order of a compound of Np or Pu, and it can choose the wrong order, or give one to a crystal that really has none."}, "notes": ["The moments are spins alone, and a site's is that within a sphere whose radius is about 0.4 of its atom's shortest bond. That holds only a third to three quarters of a 4d or 5d ion's spin.", "A label such as Np1 counts that element's sites, in the structure's order.", "The values with spin–orbit coupling rest on a further run, with no atom moved and the spins started along c. All the others leave it out. A small change in an actinide's spin doesn't show that the coupling matters little.", "The moments on neptunium are the spins alone, without the orbital moment, which opposes the spin and is usually as large or larger. The real moments on neptunium, and their order, may be quite different, or they may vanish.", "The magnetic orders were compared without spin–orbit coupling, which is strong on Rh, and can change which is lowest."], "caution": "Some of these results are doubtful; see the notes after them.", "values": {"magnetic_order": "ferrimagnetic", "kind_of_order_is_decided_in_this_method": true, "net_moment_μB_per_formula_unit": 2.0, "magnetisation_T": 0.073, "site_moments_μB": {"Rh": 0.5, "Np1": 1.0, "Np3": -1.0, "Np2": 1.01, "O11": 0.05, "O9": 0.04, "O12": 0.04, "O7": 0.04, "O3": -0.04, "O4": -0.04, "O1": -0.04, "O5": -0.05}, "with_spin_orbit": {"sizes_of_spin_moments_μB": {"Rh": 0.49, "Np": 0.93}, "net_spin_moment_μB_per_formula_unit": 1.91}, "without_it_on_the_same_k_points": {"sizes_of_spin_moments_μB": {"Rh": 0.5, "Np": 1.0}, "net_spin_moment_μB_per_formula_unit": 2.0}, "list_of_orders_from_another_structure_or_filling": [{"order": "spins opposed in half of the Np–Rh pairs at 3.71 Å, all at 3.74 Å, 2/3 of the Np–Np pairs at 3.90 Å and all at 6.27 Å", "energy_meV_per_magnetic_atom": -8.9}, {"order": "spins opposed in half of the Np–Rh pairs at 3.71 Å, all at 3.74 Å, 2/3 of the Np–Np pairs at 3.90 Å and none at 6.27 Å", "energy_meV_per_magnetic_atom": -8.4}, {"order": "spins opposed in none of the Np–Rh pairs at 3.71 Å, all at 3.74 Å, 2/3 of the Np–Np pairs at 3.90 Å and none at 6.27 Å", "energy_meV_per_magnetic_atom": -7.6}, {"order": "the ground state's order (spins opposed in half of the Np–Rh pairs at 3.71 Å, none at 3.74 Å, 2/3 of the Np–Np pairs at 3.90 Å and all at 6.27 Å)", "energy_meV_per_magnetic_atom": -7.5}, {"order": "Np opposed to Rh (spins opposed in all of the Np–Rh pairs at 3.71 Å, all at 3.74 Å, none of the Np–Np pairs at 3.90 Å and none at 6.27 Å)", "energy_meV_per_magnetic_atom": -2.0}, {"order": "parallel spins", "energy_meV_per_magnetic_atom": 0}]}, "structure": {"cell": {"a": 7.456, "b": 7.471, "c": 7.516, "alpha": 63, "beta": 62.96, "gamma": 63.89}, "sites": [["K", "1a", 0, 0, 0], ["K", "1a", 0.3531, 0.3389, 0.1799], ["Rh", "1a", 0.8091, 0.5381, 0.5897], ["Np", "1a", 0.3093, 0.5421, 0.5902], ["Np", "1a", 0.8062, 0.5406, 0.0896], ["Np", "1a", 0.8074, 0.0389, 0.5889], ["O", "1a", 0.1091, 0.4823, 0.9346], ["O", "1a", 0.112, 0.4799, 0.5271], ["O", "1a", 0.1476, 0.8387, 0.5292], ["O", "1a", 0.4687, 0.2447, 0.6506], ["O", "1a", 0.5054, 0.5887, 0.2456], ["O", "1a", 0.5072, 0.5936, 0.6604], ["O", "1a", 0.7493, 0.8432, 0.5356], ["O", "1a", 0.7587, 0.8719, 0.8974], ["O", "1a", 0.7617, 0.46, 0.8892], ["O", "1a", 0.8663, 0.2075, 0.2786], ["O", "1a", 0.8663, 0.6062, 0.291], ["O", "1a", 0.8744, 0.2323, 0.6396]], "relaxed_in": "r²SCAN+U (U = 1 eV on Np)", "starting_structure": "a calculated one from the Alexandria database"}, "ground_state": {"method": "r²SCAN+U", "program": "dft", "energy_above_hull_meV_per_atom": 99}, "notes_on_the_results": {"notes": ["By their coarse meshes of k-points, the list's energies can be several meV off.", "The runs in the list of orders had another structure, spin state or filling of the orbitals than the ground state, so their energies don't measure the coupling of its spins.", "The crystal's relaxation moved far from the starting structure.", "The crystal's relaxation began in space group R-3m with 18 atoms in the primitive cell, and didn't keep that symmetry.", "Spins are parallel out to 3.71 Å, and opposed in all of the Np3–Rh pairs at 3.74 Å and in none of the Np1–Rh pairs at 3.75 Å. The pairs that O bridges at over 140° are Np–O–Rh at 3.74 Å (141 to 144°), half opposed.", "This is the lowest state found from 12 collinear starts. The list's distances and energies, per Rh or Np atom, are from rougher runs with fewer k-points, on the structure to which parallel spins first relaxed. With the two compared states relaxed and with the full k-points, this state lies 6.8 meV per Rh or Np atom below parallel spins. The order that is lowest in the list ends 1.2 meV per Rh or Np atom above this one. The list leaves out further states, from −5.0 up.", "Parallel spins gain 28 meV per Rh or Np atom by a distortion that changes the crystal's symmetry, to which an opposed order led, and the comparison allows for that. Much of that gain may come from another filling of the f orbitals, and not from the atoms' moves.", "The electrons with a U may settle in several states, and this is the lowest that a search found in this cell.", "The crystal has moments on Rh, which has no U, and in our tests on such compounds so narrow a gap in r²SCAN+U was typically a seventh of HSE06's."]}}